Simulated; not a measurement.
{"formula": "BaLa2O4", "space_group": "Fd-3m", "property": "orbital make-up of the electronic states", "method": {"name": "r²SCAN, with Löwdin's projections of the states", "program": "our DFT code", "known_error": "In our tests on 61 crystals, our DFT code and VASP agreed within 0.05 eV on a centre and 1 point on a share nine times in ten, but another choice of orbitals often changes a share by 10 to 60% of itself, and typically moves a centre by 0.1 eV, or by 0.3 for an early metal's d and 0.7 for a metal's p."}, "notes": ["Our DFT code projects the states on free atoms' orbitals, made orthogonal by Löwdin's method, and our own script averages over energy, so counts and shares are approximate.", "A shell's centre is the mean energy of the middle 80% of its filled states, over all its element's atoms, and its marks are the means around their 10% and 90% points. Its count includes its share of the bonds, so a formally empty shell has one too.", "What a shell has below the lowest energy that is counted, as in the 2s bands of N, O and F, is left out, so its count can be short.", "Energies are from the valence-band top, and states are counted down to −12 eV, or −17 for Ba 5p. A shell may have gaps between its marks, so its centre is a mean and needn't be a level. Weight in a distant band can pull a mark far out, and the centre too.", "The shares of the highest filled and the lowest empty state are means over any states that are degenerate with them. Those within 0.3 eV can differ, since a flatter band nearby can outweigh that state.", "The empty d shell of Ba is projected on for the shares, and not for the counts.", "The d shells of Ba and La are wide enough to take in part of the neighbours' states, so their weight in the filled states can be too high.", "The f shell of La is empty in the free atom, so its count is mixed in from other states, and its weight in the filled states depends much on the projection.", "These states are calculated without spin–orbit coupling, which would split Ba 5p.", "The remaining notes are on the crystal's structure and ground state.", "The gap in r²SCAN is typically 20 to 30% too narrow, by our tests."], "caution": "Some of these results are doubtful; see the notes after them.", "values": {"filled_shells": {"Ba 5p": {"electrons_per_atom": 5.9, "centre_eV": -10.51, "lower_mark_eV": -11.0, "upper_mark_eV": -10.1}, "La 5d": {"electrons_per_atom": 1.2, "centre_eV": -1.42, "lower_mark_eV": -2.0, "upper_mark_eV": -0.6}, "La 4f": {"electrons_per_atom": 0.2, "centre_eV": -0.58, "lower_mark_eV": -1.5, "upper_mark_eV": -0.2}, "O 2p": {"electrons_per_atom": 4.9, "centre_eV": -0.95, "lower_mark_eV": -1.8, "upper_mark_eV": -0.2}}, "shares_within_0.3_eV_of_the_valence_band_top_percent": {"O 2p": 88, "La 4f": 4, "La 5d": 2, "Ba 5d": 1, "the rest": 6}, "shares_within_0.3_eV_of_the_conduction_band_bottom_percent": {"La 5d": 14, "O 2p": 10, "Ba 5d": 2, "La 4f": 1, "the rest": 73}, "shares_of_the_highest_filled_state_percent": {"O 2p": 88, "La 4f": 5, "the rest": 7}, "shares_of_the_lowest_empty_state_percent": {"O 2p": 8, "La 5d": 7, "the rest": 85}}, "structure": {"origin_choice": 2, "cell": {"a": 10.492}, "sites": [["Ba", "8a", 0.125, 0.125, 0.125], ["La", "16d", 0.5, 0.5, 0.5], ["O", "32e", 0.2679, 0.2679, 0.2679]], "relaxed_in": "r²SCAN", "starting_structure": "a calculated one from the Materials Project"}, "ground_state": {"method": "r²SCAN", "program": "our DFT code", "energy_above_hull_meV_per_atom": 22, "magnetic_order": "none"}, "notes_on_the_results": {"notes": ["The highest energy at which Ba 5p holds most of the states is −10.30 eV, and the next band begins 7.70 eV above that.", "The rest of the states lies in shells that aren't named, such as most elements' outer s, or in no orbital, as between the atoms. At the conduction-band bottom it is so large that the named shells are a poor description. Most metals' empty p shells aren't projected on, so their neighbours' counts and shares take in part of that weight.", "The remaining notes are on the crystal's structure and ground state.", "The crystal lies 22 meV per atom above another structure of this formula, one from the Materials Project in space group Pnma."]}, "run_times": {"this_property": ["Our DFT code, r²SCAN single point with density of states, 2 runs (14 atoms, 4×4×4 k-mesh, 9×9×9 k-mesh for the density of states): 10 to 12 s each on 16 vCPUs (AMD EPYC).", "Of these, the runs added for the analysis of the shells (methods run: r²SCAN) used 3.2 vCPU-minutes.", "Of these, the runs added for the analysis of the band edges (methods run: r²SCAN) used 2.7 vCPU-minutes.", "A calculation may also rest on runs that weren't added for it."]}}